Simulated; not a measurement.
{"formula": "CsRbCu2Se2", "space_group": "P2_1/m", "property": "orbital make-up of the electronic states", "method": {"name": "r²SCAN+rVV10, with Löwdin's projections of the states", "program": "our DFT code", "known_error": "In our tests on 61 crystals, our DFT code and VASP agreed within 0.05 eV on a centre and 1 point on a share nine times in ten, but another choice of orbitals often changes a share by 10 to 60% of itself, and typically moves a centre by 0.1 eV, or by 0.3 for an early metal's d and 0.7 for a metal's p."}, "notes": ["Our DFT code projects the states on free atoms' orbitals, made orthogonal by Löwdin's method, and our own script averages over energy, so counts and shares are approximate.", "A shell's centre is the mean energy of the middle 80% of its filled states, over all its element's atoms, and its marks are the means around their 10% and 90% points. Its count includes its share of the bonds, so a formally empty shell has one too.", "Energies are from the valence-band top, and states are counted down to −12 eV, or −17 for Cs 5p, Rb 4p and Se 4p. A shell may have gaps between its marks, so its centre is a mean and needn't be a level. Weight in a distant band can pull a mark far out, and the centre too.", "The shares of the highest filled and the lowest empty state are means over any states that are degenerate with them. Those within 0.3 eV can differ, since a flatter band nearby can outweigh that state.", "The empty d shell of Cs isn't projected on, so the other atoms' shares take in part of that weight.", "These states are calculated without spin–orbit coupling, which would split Cs 5p, Rb 4p and Se 4p.", "The remaining notes are on the crystal's structure and ground state.", "r²SCAN+rVV10 puts Cu's and Ag's filled d levels too high, so such a compound's gap is typically 0.6 to 1.1 eV too narrow, and can close."], "caution": "Some of these results are doubtful; see the notes after them.", "structure": {"cell": {"a": 7.997, "b": 5.043, "c": 10.554, "beta": 109.02}, "sites": [["Cs", "2e", 0.2179, 0.25, 0.4301], ["Rb", "2e", 0.2078, 0.25, 0.9277], ["Cu", "4f", 0.4967, 0.5, 0.2372], ["Se", "2e", 0.7457, 0.25, 0.3002], ["Se", "2e", 0.7524, 0.25, 0.823]], "relaxed_in": "r²SCAN+rVV10", "starting_structure": "a calculated one from the Alexandria database"}, "values": {"filled_shells": {"Cs 5p": {"electrons_per_atom": 6.0, "centre_eV": -8.88, "lower_mark_eV": -9.0, "upper_mark_eV": -8.8}, "Rb 4p": {"electrons_per_atom": 6.0, "centre_eV": -11.31, "lower_mark_eV": -11.4, "upper_mark_eV": -11.2}, "Cu 3d": {"electrons_per_atom": 9.8, "centre_eV": -2.12, "lower_mark_eV": -3.4, "upper_mark_eV": -1.1}, "Se 4p": {"electrons_per_atom": 5.1, "centre_eV": -2.46, "lower_mark_eV": -4.4, "upper_mark_eV": -0.7}}, "shares_within_0.3_eV_of_the_valence_band_top_percent": {"Cu 3d": 57, "Se 4p": 35, "the rest": 8}, "shares_within_0.3_eV_of_the_conduction_band_bottom_percent": {"Se 4p": 5, "Cu 3d": 2, "the rest": 94}, "shares_of_the_highest_filled_state_percent": {"Cu 3d": 57, "Se 4p": 36, "the rest": 6}, "shares_of_the_lowest_empty_state_percent": {"Se 4p": 2, "the rest": 98}}, "ground_state": {"method": "r²SCAN+rVV10", "program": "our DFT code", "energy_above_hull_meV_per_atom": 1, "magnetic_order": "none"}, "notes_on_the_results": {"notes": ["The highest energy at which Cs 5p holds most of the states is −8.76 eV, and the next band begins 3.85 eV above that. The highest energy at which Rb 4p holds most of the states is −11.21 eV, and the next band begins 2.05 eV above that.", "The rest of the states lies in shells that aren't named, such as most elements' outer s, or in no orbital, as between the atoms. At the conduction-band bottom it is so large that the named shells are a poor description. Most metals' empty p shells aren't projected on, so their neighbours' counts and shares take in part of that weight."]}, "run_times": {"this_property": ["Our DFT code, r²SCAN+rVV10 single point with density of states (12 atoms, 60 k-points, 528-point k-mesh for the density of states): 1.9 min on 16 vCPUs (Intel Xeon)."]}}